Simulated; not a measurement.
{"formula": "Ba2MgPd4Sn3", "space_group": "P-4m2", "property": "electric field gradients and quadrupole couplings", "method": {"name": "r²SCAN", "program": "our DFT code", "known_error": "In our tests on 74 crystals, 83 quadrupole couplings of various elements lay typically 10% from the measured ones, and within 25% four times in five, though small ones can be far off."}, "notes": ["The gradients are for atoms at rest. Vzz is the tensor's principal value of largest size. A coupling is the size of eQVzz/h, for the isotope's tabulated quadrupole moment Q (Stone, IAEA, INDC(NDS)-0833, 2021). A site's number counts its element's sites in the structure's order.", "Spin–orbit coupling is left out, which can move the gradients at and beside Sn. In our tests it moved some heavy elements' by next to nothing, and Bi's in Bi₂Se₃ by over half."], "caution": "Some of these results are doubtful; see the notes after them.", "structure": {"cell": {"a": 4.731, "c": 10.847}, "sites": [["Ba", "2g", 0, 0.5, 0.2553], ["Mg", "1a", 0, 0, 0], ["Pd", "1c", 0.5, 0.5, 0.5], ["Pd", "1d", 0, 0, 0.5], ["Pd", "2g", 0, 0.5, 0.8724], ["Sn", "1b", 0.5, 0.5, 0], ["Sn", "2g", 0, 0.5, 0.6192]], "relaxed_in": "r²SCAN", "starting_structure": "a calculated one from the Alexandria database"}, "values": {"sites": {"Ba": {"Vzz_1e21_V_per_m2": -3.02, "asymmetry": 0.21, "isotope": "137Ba", "quadrupole_coupling_size_MHz": 17.2, "highest_NQR_line_MHz": 8.68}, "Mg": {"Vzz_1e21_V_per_m2": 1.36, "asymmetry": 0.0, "Vzz_axis": "along c", "isotope": "25Mg", "quadrupole_coupling_size_MHz": 6.55, "highest_NQR_line_MHz": 1.97}, "Pd1": {"Vzz_1e21_V_per_m2": 4.84, "asymmetry": 0.0, "isotope": "105Pd", "quadrupole_coupling_size_MHz": 77.3, "highest_NQR_line_MHz": 23.2}, "Pd2": {"Vzz_1e21_V_per_m2": 4.42, "asymmetry": 0.0, "isotope": "105Pd", "quadrupole_coupling_size_MHz": 70.6, "highest_NQR_line_MHz": 21.2}, "Pd3": {"Vzz_1e21_V_per_m2": 8.91, "asymmetry": 0.35, "isotope": "105Pd", "quadrupole_coupling_size_MHz": 142, "highest_NQR_line_MHz": 41.7}, "Sn1": {"Vzz_1e21_V_per_m2": -3.99, "asymmetry": 0.0}, "Sn2": {"Vzz_1e21_V_per_m2": null}}}, "ground_state": {"method": "r²SCAN", "program": "our DFT code", "energy_above_hull_meV_per_atom": 41, "magnetic_order": "none"}, "notes_on_the_results": {"notes": ["In 10²¹ V/m², Vzz comes out as +0.42 (asymmetry 0.53) at Sn2. That isn't given as a value, since it changes much with the k-points.", "The gradient at Pd1, Pd2 and Pd3 is what is left of large parts that cancel. In our repeats of gradients over 0.3 × 10²¹ V/m² that passed our other checks, our DFT code's and VASP's sizes differed by over a quarter at 3 of 36 sites of Pd and 12 of 55 of Pt.", "At Ba, Pd1, Pd2, Pd3 and Sn1, a coarser mesh of k-points may change the gradient by up to a quarter, or by 0.04 × 10²¹ V/m² where it is small."]}, "run_times": {"this_property": ["Our DFT code, r²SCAN single point with electric field gradients, 2 runs (10 atoms): 18 s (768 k-points) and 33 s (1,620 k-points) on 16 vCPUs (AMD EPYC)."]}}